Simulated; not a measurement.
{"series": "Core levels after adsorption of ammonia and the methylamines on fluorinated monoclinic HfO₂(-111), with 18.3 F per nm²", "what_changes": "the number of methyl groups", "about": "These values are gathered from the members' own records, and the series may have further members that aren't given here. A pair of members is compared in the methods that have both. The methods disagree on it if two put it in opposite orders, each by more than any stated margin, and it's otherwise too close to tell if one is within that margin. Signs are counted likewise. A percentage is null where the mean size is within the margin. Agreement between methods doesn't show that they're right.", "quantities": [{"quantity": "N 1s binding energy from the clean face's vacuum level, in eV", "methods_and_checks": ["Plane-wave PAW DFT in VASP 6.6.1, as the difference of total energies with and without a core hole, corrected on a surface for the hole's periodic images. Each functional takes the same structure, which r²SCAN+rVV10 in our DFT code relaxed, mostly from a learned potential's proposal. Each element's binding energies are tied to one measured line, so the functionals' agreement on their size shows little, and it's their changes between members that test them. The runs have a frozen core, and on our test molecules r²SCAN's 2p shifts of Al, Si, P and S were on average 6 to 7% larger than all-electron PySCF's, by up to 0.6 eV, and some metals' were off by as large a share or more. A small shift whose initial- and final-state parts nearly cancel can be off by a larger one. A member with unlike atoms of an element gives the sort that its note names. Unless the quantity names an element, that atom can be of another element from one member to the next, as the one that binds comes first. Outside metals each face has its own zero, its vacuum level, so a change of binding energy between faces includes that of their potentials, and spectra wouldn't show it as it stands. Members can differ in their site and coverage, and their own records have the known errors."], "members": [{"member": "NH3", "note": "1s of N in NH3, bonded to 3 H, and to Hf of the surface; its sort is unchecked against measurements", "r²SCAN": 406.88, "HSE06": 406.96, "PBEsol": 406.75}, {"member": "HNMe2", "note": "1s of N in HNMe2, bonded to H and 2 C, and to Hf of the surface; its sort is unchecked against measurements", "r²SCAN": 406.15, "HSE06": 406.25, "PBEsol": 406.19}, {"member": "NMe3", "note": "1s of N in NMe3, bonded to 3 C, and to Hf of the surface; its sort is unchecked against measurements", "r²SCAN": 406.67, "HSE06": 406.8, "PBEsol": 406.75}], "agreement": {"margin": 0.1, "all methods": {"on_each_member's_sign": {"agree": 3, "disagree": 0}, "on_each_pair's_order": {"agree": 2, "disagree": 0, "too_close_to_tell": 1}}, "HSE06 against r²SCAN": {"on_each_member's_sign": {"agree": 3, "disagree": 0}, "on_each_pair's_order": {"agree": 3, "disagree": 0}, "mean_difference": 0.103, "mean_absolute_difference_as_percent_of_the_mean_size": 0.0, "mean_absolute_difference_in_changes_between_members_as_percent_of_their_mean_size": 6.8}, "PBEsol against r²SCAN": {"on_each_member's_sign": {"agree": 3, "disagree": 0}, "on_each_pair's_order": {"agree": 2, "disagree": 0, "too_close_to_tell": 1}, "mean_difference": -0.00333, "mean_absolute_difference_as_percent_of_the_mean_size": 0.0, "mean_absolute_difference_in_changes_between_members_as_percent_of_their_mean_size": 28.8}}}, {"quantity": "shift of the named atom's line from the free molecule's, in eV", "methods_and_checks": ["Plane-wave PAW DFT in VASP 6.6.1, as the difference of total energies with and without a core hole, corrected on a surface for the hole's periodic images. Each functional takes the same structure, which r²SCAN+rVV10 in our DFT code relaxed, mostly from a learned potential's proposal. Each element's binding energies are tied to one measured line, so the functionals' agreement on their size shows little, and it's their changes between members that test them. The runs have a frozen core, and on our test molecules r²SCAN's 2p shifts of Al, Si, P and S were on average 6 to 7% larger than all-electron PySCF's, by up to 0.6 eV, and some metals' were off by as large a share or more. A small shift whose initial- and final-state parts nearly cancel can be off by a larger one. A member with unlike atoms of an element gives the sort that its note names. Unless the quantity names an element, that atom can be of another element from one member to the next, as the one that binds comes first. Outside metals each face has its own zero, its vacuum level, so a change of binding energy between faces includes that of their potentials, and spectra wouldn't show it as it stands. Members can differ in their site and coverage, and their own records have the known errors."], "members": [{"member": "NH3", "note": "1s of N in NH3, bonded to 3 H, and to Hf of the surface; counted from free NH3's N bonded to 3 H; its sort is unchecked against measurements", "r²SCAN": 1.36, "HSE06": 1.44, "PBEsol": 1.23}, {"member": "HNMe2", "note": "1s of N in HNMe2, bonded to H and 2 C, and to Hf of the surface; counted from free HNMe2's N bonded to H and 2 C; its sort is unchecked against measurements", "r²SCAN": 1.29, "HSE06": 1.37, "PBEsol": 1.22}, {"member": "NMe3", "note": "1s of N in NMe3, bonded to 3 C, and to Hf of the surface; counted from free NMe3's N bonded to 3 C; its sort is unchecked against measurements", "r²SCAN": 1.92, "HSE06": 2.01, "PBEsol": 1.84}], "agreement": {"margin": 0.1, "all methods": {"on_each_member's_sign": {"agree": 3, "disagree": 0}, "on_each_pair's_order": {"agree": 2, "disagree": 0, "too_close_to_tell": 1}}, "HSE06 against r²SCAN": {"on_each_member's_sign": {"agree": 3, "disagree": 0}, "on_each_pair's_order": {"agree": 2, "disagree": 0, "too_close_to_tell": 1}, "mean_difference": 0.0833, "mean_absolute_difference_as_percent_of_the_mean_size": 5.5, "mean_absolute_difference_in_changes_between_members_as_percent_of_their_mean_size": 1.6}, "PBEsol against r²SCAN": {"on_each_member's_sign": {"agree": 3, "disagree": 0}, "on_each_pair's_order": {"agree": 2, "disagree": 0, "too_close_to_tell": 1}, "mean_difference": -0.0933, "mean_absolute_difference_as_percent_of_the_mean_size": 6.1, "mean_absolute_difference_in_changes_between_members_as_percent_of_their_mean_size": 9.5}}}, {"quantity": "shift from the substrate's own line, of a surface atom that the species has changed, in eV", "methods_and_checks": ["Plane-wave PAW DFT in VASP 6.6.1, as the difference of total energies with and without a core hole, corrected on a surface for the hole's periodic images. Each functional takes the same structure, which r²SCAN+rVV10 in our DFT code relaxed, mostly from a learned potential's proposal. Each element's binding energies are tied to one measured line, so the functionals' agreement on their size shows little, and it's their changes between members that test them. The runs have a frozen core, and on our test molecules r²SCAN's 2p shifts of Al, Si, P and S were on average 6 to 7% larger than all-electron PySCF's, by up to 0.6 eV, and some metals' were off by as large a share or more. A small shift whose initial- and final-state parts nearly cancel can be off by a larger one. A member with unlike atoms of an element gives the sort that its note names. Unless the quantity names an element, that atom can be of another element from one member to the next, as the one that binds comes first. Outside metals each face has its own zero, its vacuum level, so a change of binding energy between faces includes that of their potentials, and spectra wouldn't show it as it stands. Members can differ in their site and coverage, and their own records have the known errors."], "members": [{"member": "NH3", "note": "4f7/2 of surface Hf bonded to 3 O and 4 F, and to N of the species; its sort is unchecked against measurements", "r²SCAN": 1.03, "HSE06": 1.05, "PBEsol": 0.98}, {"member": "HNMe2", "note": "4f7/2 of surface Hf bonded to 3 O and 4 F, and to N of the species; its sort is unchecked against measurements", "r²SCAN": 0.97, "HSE06": 1.01, "PBEsol": 0.94}, {"member": "NMe3", "note": "4f7/2 of surface Hf bonded to 3 O and 4 F, and to N of the species; its sort is unchecked against measurements", "r²SCAN": 1.07, "HSE06": 1.11, "PBEsol": 1.03}], "agreement": {"margin": 0.1, "all methods": {"on_each_member's_sign": {"agree": 3, "disagree": 0}, "on_each_pair's_order": {"agree": 0, "disagree": 0, "too_close_to_tell": 3}}, "HSE06 against r²SCAN": {"on_each_member's_sign": {"agree": 3, "disagree": 0}, "on_each_pair's_order": {"agree": 0, "disagree": 0, "too_close_to_tell": 3}, "mean_difference": 0.0333, "mean_absolute_difference_as_percent_of_the_mean_size": 3.3, "mean_absolute_difference_in_changes_between_members_as_percent_of_their_mean_size": null}, "PBEsol against r²SCAN": {"on_each_member's_sign": {"agree": 3, "disagree": 0}, "on_each_pair's_order": {"agree": 0, "disagree": 0, "too_close_to_tell": 3}, "mean_difference": -0.04, "mean_absolute_difference_as_percent_of_the_mean_size": 3.9, "mean_absolute_difference_in_changes_between_members_as_percent_of_their_mean_size": null}}}, {"quantity": "C 1s binding energy from the clean face's vacuum level, in eV", "methods_and_checks": ["Plane-wave PAW DFT in VASP 6.6.1, as the difference of total energies with and without a core hole, corrected on a surface for the hole's periodic images. Each functional takes the same structure, which r²SCAN+rVV10 in our DFT code relaxed, mostly from a learned potential's proposal. Each element's binding energies are tied to one measured line, so the functionals' agreement on their size shows little, and it's their changes between members that test them. The runs have a frozen core, and on our test molecules r²SCAN's 2p shifts of Al, Si, P and S were on average 6 to 7% larger than all-electron PySCF's, by up to 0.6 eV, and some metals' were off by as large a share or more. A small shift whose initial- and final-state parts nearly cancel can be off by a larger one. A member with unlike atoms of an element gives the sort that its note names. Unless the quantity names an element, that atom can be of another element from one member to the next, as the one that binds comes first. Outside metals each face has its own zero, its vacuum level, so a change of binding energy between faces includes that of their potentials, and spectra wouldn't show it as it stands. Members can differ in their site and coverage, and their own records have the known errors."], "members": [{"member": "HNMe2", "note": "1s of C in HNMe2, bonded to 3 H and N; its sort is unchecked against measurements", "r²SCAN": 291.62, "HSE06": 291.68, "PBEsol": 291.55}, {"member": "NMe3", "note": "1s of C in NMe3, bonded to 3 H and N; its sort is unchecked against measurements", "r²SCAN": 292.05, "HSE06": 292.12, "PBEsol": 291.97}], "agreement": {"margin": 0.1, "all methods": {"on_each_member's_sign": {"agree": 2, "disagree": 0}, "on_each_pair's_order": {"agree": 1, "disagree": 0}}, "HSE06 against r²SCAN": {"on_each_member's_sign": {"agree": 2, "disagree": 0}, "on_each_pair's_order": {"agree": 1, "disagree": 0}, "mean_difference": 0.065, "mean_absolute_difference_as_percent_of_the_mean_size": 0.0, "mean_absolute_difference_in_changes_between_members_as_percent_of_their_mean_size": 2.3}, "PBEsol against r²SCAN": {"on_each_member's_sign": {"agree": 2, "disagree": 0}, "on_each_pair's_order": {"agree": 1, "disagree": 0}, "mean_difference": -0.075, "mean_absolute_difference_as_percent_of_the_mean_size": 0.0, "mean_absolute_difference_in_changes_between_members_as_percent_of_their_mean_size": 2.3}}}]}